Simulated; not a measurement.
{"formula": "SrY2S4", "space_group": "Pnma", "property": "point defect", "of": {"defect": "Zr on Y's site", "site": ["Y", "4c", 0.0817, 0.25, 0.8994]}, "method": {"name": "DD-RSH-CAM supercell at one k-point, with the atoms held where r²SCAN left them after a search in PBEsol, and corrected for its size", "program": "VASP 6.6.1, with our DFT code for the band gap and the permittivities, and pydefect 0.10.1 for the correction", "known_error": "Seventeen donors' levels were 0.19 eV from measured ones on average, but the six deeper than 0.1 eV were 0.4 off and the worst 1.7."}, "notes": ["Only the nearest neighbours are listed, so longer bonds may be left out.", "The remaining notes are on the crystal's structure and ground state.", "The gap in r²SCAN is typically 20 to 30% too narrow, by our tests."], "caution": "Some of these results are doubtful; see the notes after them.", "structure": {"cell": {"a": 12.039, "b": 3.992, "c": 14.347}, "sites": [["Sr", "4c", 0.2419, 0.25, 0.162], ["Y", "4c", 0.0666, 0.25, 0.3894], ["Y", "4c", 0.0817, 0.25, 0.8994], ["S", "4c", 0.0866, 0.25, 0.578], ["S", "4c", 0.2933, 0.25, 0.8257], ["S", "4c", 0.3707, 0.25, 0.5275], ["S", "4c", 0.4763, 0.25, 0.2842]], "relaxed_in": "r²SCAN", "starting_structure": "a calculated one from the Materials Project"}, "values": {"host_band_gap_eV": 3.28, "stable_charges": [1, 0], "further_charges_may_be_stable": true, "transition_levels": [{"charges": "+1/0", "above_valence_band_eV": 2.79, "below_conduction_band_eV": 0.48}]}, "ground_state": {"method": "r²SCAN", "program": "our DFT code", "energy_above_hull_meV_per_atom": 0, "magnetic_order": "none"}, "notes_on_the_results": {"notes": ["Charges from +1 to −1 were calculated, in a supercell of 84 atoms whose images lie 12.0 Å apart. There, at one mean-value k-point, away from Γ, VASP relaxed ten defect structures with PBEsol, and then, with r²SCAN, the best at each charge that the defect held. A relaxation stops, often at its first step in the second functional, once it is predicted to gain under 4 meV more in the first or 8 meV in the second, and that gain is counted. One that runs out of steps may have up to 50 meV left. The size correction (after Kumagai and Oba) uses a static permittivity of 14.5 to 17.0 by axis. Of two sites it is on the one that is lowest at a charge of +1, by 0.21 eV in PBEsol. Its other charges were started only there, and on another site its levels may differ.", "VASP then ran DD-RSH-CAM on three of the defect's structures and on the perfect cell, with the atoms held. Those are the states that were stable in r²SCAN or might become so, and the hybrid hasn't tested any other charge. The valence-band top is the perfect cell's highest level, moved by r²SCAN's step from its k-point to the true top, and the gap of 3.3 eV is DD-RSH-CAM's by our DFT code. DD-RSH-CAM's share of exact exchange falls from 100% at short range to 18% at long range, which is the inverse of the crystal's electronic permittivity, and is half way between at 0.4 Å.", "As the Fermi level rises through the gap, the defect's charge goes from +1 to 0. (+1/0) lies 2.79 eV above the valence-band top and 0.48 eV below the conduction-band bottom. No negative state was found to be stable in the gap (but no starting structure put a second electron into the first one's distortion).", "Counting from the valence-band top, the study from r²SCAN's energies, in HSE06's gap of 2.8 eV, has (+1/0) at 2.26 eV. That puts (+1/0) 0.50 eV below HSE06's conduction-band bottom. That study's energy at a charge of 0 isn't plain r²SCAN's, whose self-interaction tends to spread a carrier. The trapped electron's energy is taken from its orbital, as calculated in the same structure without that carrier.", "At a charge of +1, it has 6 S at 2.54 to 2.65 Å, where Y had 6 S at 2.68 to 2.77 Å. At a charge of 0, with one unpaired electron and 78% of the atoms' spin on one Zr, it has 6 S at 2.61 to 2.69 Å, where Y had 6 S at 2.68 to 2.77 Å.", "With self-interaction taken out, the study in r²SCAN traps an electron 0.50 eV from the conduction-band bottom, at a charge of 0. Methods can differ by half an eV or more on such a carrier, even on one structure.", "Where Zr has a partly filled d or f shell, its levels are less sure, since its structures and spins are r²SCAN's, and a hybrid too can misplace such a shell. At a charge of −1 the extra electrons spread widely from each of the search's usual starting structures that settled in PBEsol, whose conduction band lies too low. So four distorted starting structures were relaxed again at a k-point where that band lies 0.55 eV higher. None gave a settled structure with those electrons localised in the gap. A DX centre isn't ruled out."]}, "run_times": {"this_property": ["Our DFT code, r²SCAN DFPT permittivity and Born charges with their ground state (28 atoms, 24 k-points, further k-points of its own for the field's response): 78 s on 16 vCPUs (AMD EPYC).", "Our DFT code, RPA@r²SCAN dielectric matrix at one q-point with its ground state (28 atoms, 2 k-points, 2,876 empty bands, 100 eV screening cutoff): 3.5 min on 16 vCPUs (AMD EPYC).", "Our DFT code, DD-RSH-CAM single point (28 atoms, 12 k-points): 2.2 min on 32 vCPUs (AMD EPYC).", "Our DFT code, r²SCAN single point (28 atoms, 12 k-points): 19 s on 4 vCPUs (AMD EPYC).", "Our DFT code, HSE06 single point (28 atoms, 12 k-points): 1.8 min on 32 vCPUs (AMD EPYC).", "Our DFT code, r²SCAN single point with band energies (28 atoms, 32 k-points, bands at 4 k-points): 11 s on 16 vCPUs (AMD EPYC).", "Our DFT code, r²SCAN DFPT Γ-point phonons, permittivity and Born charges with their ground state (28 atoms, 24 k-points, further k-points of its own for the field's response): 2.8 min on 16 vCPUs (AMD EPYC).", "pydefect, finite-size charge corrections, 17 runs: 2 to 5 s each on 4 vCPUs, summing to 48 s.", "Its runs, timed or not, include those on the perfect crystal, and the semilocal search for the defect's structures."]}}